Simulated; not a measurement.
{"formula": "Cs3Sr2Br7", "space_group": "I4/mmm", "property": "electric field gradients and quadrupole couplings", "method": {"name": "r²SCAN+rVV10", "program": "dft", "known_error": "In our tests on 74 crystals, 83 quadrupole couplings of various elements lay typically 10% from the measured ones, and within 25% four times in five, though small ones can be far off."}, "notes": ["The gradients are for atoms at rest. Vzz is the tensor's principal value of largest size. A coupling is the size of eQVzz/h, for the isotope's tabulated quadrupole moment Q (Stone, IAEA, INDC(NDS)-0833, 2021). A site's number counts its element's sites in the structure's order.", "The remaining notes are on the crystal's structure and ground state.", "The gap of a halide in r²SCAN+rVV10 is typically 25 to 35% too narrow, by our tests."], "structure": {"cell": {"a": 5.885, "c": 29.588}, "sites": [["Cs", "2a", 0, 0, 0], ["Cs", "4e", 0, 0, 0.1802], ["Sr", "4e", 0, 0, 0.3989], ["Br", "2b", 0, 0, 0.5], ["Br", "4e", 0, 0, 0.2989], ["Br", "8g", 0, 0.5, 0.0953]], "relaxed_in": "r²SCAN+rVV10", "starting_structure": "a calculated one from the Alexandria database"}, "values": {"sites": {"Cs1": {"Vzz_1e21_V_per_m2": 1.1, "asymmetry": 0.0, "isotope": "133Cs", "quadrupole_coupling_size_MHz": 0.091, "highest_NQR_line_MHz": 0.02}, "Cs2": {"Vzz_1e21_V_per_m2": -3.94, "asymmetry": 0.0, "isotope": "133Cs", "quadrupole_coupling_size_MHz": 0.326, "highest_NQR_line_MHz": 0.07}, "Sr": {"Vzz_1e21_V_per_m2": -0.93, "asymmetry": 0.0, "isotope": "87Sr", "quadrupole_coupling_size_MHz": 6.89, "highest_NQR_line_MHz": 1.15}, "Br1": {"Vzz_1e21_V_per_m2": 4.44, "asymmetry": 0.0, "Vzz_axis": "along c (towards a neighbouring Sr)", "isotope": "79Br", "quadrupole_coupling_size_MHz": 33.1, "highest_NQR_line_MHz": 16.6}, "Br2": {"Vzz_1e21_V_per_m2": 1.05, "asymmetry": 0.0, "Vzz_axis": "along c (towards a neighbouring Sr)", "isotope": "79Br", "quadrupole_coupling_size_MHz": 7.84, "highest_NQR_line_MHz": 3.92}, "Br3": {"Vzz_1e21_V_per_m2": 3.21, "asymmetry": 0.74, "Vzz_axis": "at right angles to c (towards a neighbouring Sr)", "isotope": "79Br", "quadrupole_coupling_size_MHz": 24.0, "highest_NQR_line_MHz": 13.0}}}, "ground_state": {"method": "r²SCAN+rVV10", "program": "dft", "energy_above_hull_meV_per_atom": 41, "magnetic_order": "none"}, "notes_on_the_results": {"notes": ["By Löwdin's projections, Br1's p orbital along the axis of Vzz holds 1.79 electrons, and the two across it 1.84 each on average; Br2's p orbital along the axis of Vzz holds 1.81 electrons, and the two across it 1.85 each on average; Br3's p orbital along the axis of Vzz holds 1.79 electrons, and the two across it 1.83 each on average. These counts move charge from anions to cations, so they compare only between sites with like neighbours, and to about 0.03 electron. In our tests an imbalance of under 0.2 electron followed the gradient poorly."]}, "run_times": {"this_property": ["r²SCAN+rVV10 single point with electric field gradients (12 atoms, 100 k-points): 18 s on 4 vCPUs (AMD EPYC).", "r²SCAN+rVV10 single point (12 atoms, 100 k-points): 17 s on 4 vCPUs (AMD EPYC).", "Together these used 2.3 vCPU-minutes."]}}